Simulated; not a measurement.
{"formula": "PuVCl6", "space_group": "C2/m", "property": "relaxed structure and formation energy", "method": {"name": "r²SCAN+U+rVV10 (U = 1 eV on V)", "program": "dft", "known_error": "On oxides and halides with a U in our tests, it missed measured formation enthalpies by 0.03 eV per atom and volumes by 2% on average."}, "notes": ["A learned potential took the relaxation's first steps, and DFT finished it. No distortion of lower symmetry was looked for, except any that an order of spins or orbitals brings, so the crystal may be unstable against one.", "The values with spin–orbit coupling rest on a further run, with no atom moved and the spins started along c. All the others leave it out. With Pa to Cm we haven't tested the coupling's effect on the formation energy against measurement, and it can differ much between functionals and between programs.", "The hull is built from a list of measured and predicted phases of these elements, in the same method. Most of those were relaxed by a learned potential and then loosely by DFT, which in a few left the potential's cell as it was.", "The energies of the metals with a U, and of O₂, F₂ and Cl₂, each have a shift that is fitted to measured formation enthalpies.", "The density takes Pu's mass number as 244.", "A label such as Cl1 counts that element's sites, in the structure's order.", "Our list of phases has no other structure of this formula, so none was compared.", "A partly filled 5f shell has several states in r²SCAN, and a calculation can end in one that is up to 0.1 eV per atom above the lowest, with another gap and another ranking of the magnetic orders.", "The moments on plutonium are the spins alone, without the orbital moment, which opposes the spin and is usually as large or larger. The real moments on plutonium, and their order, may be quite different, or they may vanish. With five 5f electrons plutonium's real moment is about 1 μB at most, and with six it is zero, so a larger spin here doesn't mean a larger real moment.", "Plutonium has no stable isotope, so this crystal is radioactive.", "r²SCAN+U+rVV10 can choose the wrong magnetic order, or give one to a crystal that really has none."], "caution": "Some of these results are doubtful; see the notes after them.", "structure": {"cell": {"a": 6.339, "b": 10.762, "c": 6.327, "beta": 106.59}, "sites": [["Pu", "2a", 0, 0, 0], ["V", "2d", 0, 0.5, 0.5], ["Cl", "4i", 0.2553, 0, 0.7311], ["Cl", "8j", 0.2228, 0.3419, 0.7306]], "relaxed_in": "r²SCAN+U+rVV10 (U = 1 eV on V)", "before_relaxation": {"source": "a calculated one from the Alexandria database", "space_group": "C2/m", "cell": {"a": 6.333, "b": 12.363, "c": 6.308, "beta": 106.63}, "sites": [["Pu", "2a", 0, 0, 0], ["V", "2d", 0, 0.5, 0.5], ["Cl", "4i", 0.2605, 0, 0.7332], ["Cl", "8j", 0.2227, 0.3616, 0.7278]]}}, "values": {"formation_energy_eV_per_atom": -1.882, "energy_above_hull_meV_per_atom": 82, "band_gap_eV": 0.0, "states_at_fermi_level_per_eV_per_atom": 0.54, "unenhanced_sommerfeld_coefficient_mJ_per_K2_per_mol_of_atoms": 1.28, "density_g_per_cm3": 4.08, "volume_Å3_per_atom": 25.86, "magnetic_order": "ferromagnetic", "kind_of_order_is_decided_in_this_method": false, "net_moment_μB_per_formula_unit": 7.0, "formation_energy_with_spin_orbit_eV_per_atom": -1.881, "band_gap_with_spin_orbit_eV": 0.0, "states_at_fermi_level_with_spin_orbit_per_eV_per_atom": 0.44, "dimensions_of_bonding": 2, "is_polar": false, "nearest_neighbours_Å": {"V–Cl": 2.42, "Pu–Cl": 2.66}, "neighbours": {"Pu": "6 Cl (2 at 2.66 and 4 at 2.68 Å) [PuCl₆ octahedron, angles 79 to 101°]", "V": "6 Cl at 2.42 Å [VCl₆ octahedron]", "Cl1": "1 V at 2.42 Å and 1 Pu at 2.66 Å", "Cl2": "1 V at 2.42 Å and 1 Pu at 2.68 Å"}, "shortest_distances_of_other_pairs_Å": {"Pu–V": 3.79}, "lowest_mixture_of_other_formulas": [{"formula": "PuCl3", "space_group": "P6_3/m", "share_of_atoms": 0.5, "formation_energy_eV_per_atom": -2.43, "structure_is_from": "the Materials Project"}, {"formula": "VCl3", "space_group": "P-1", "share_of_atoms": 0.5, "formation_energy_eV_per_atom": -1.498, "structure_is_from": "the Materials Project"}], "energy_above_that_mixture_meV_per_atom": 82}, "notes_on_the_results": {"notes": ["The states at the Fermi level are averaged over about 0.1 eV. Its bands overlap so little that this average may be what gives it most of them, so they and the Sommerfeld coefficient are only rough.", "Through its 6 Cl, Pu shares edges with 2 V, and corners with 2 V. Through its 6 Cl, V shares edges with 2 Pu, and corners with 2 Pu.", "The strongest bonds, judged by their lengths, form layers, and the shortest contact between those is Cl–Cl at 3.62 Å.", "The formation energy is relative to distorted δ-Pu (not its usual form, antiferromagnetic in r²SCAN+rVV10, unlike the real metal), V's fitted energy and Cl₂'s fitted energy.", "The magnetic order is undecided, since the lowest states are too close to rank with confidence.", "Occupations of the d shells' natural orbitals, out of 1 for each spin, with U = 1 eV on V: V, majority 0.99, 0.98, 0.44, 0.25, 0.24 and minority 0.20, 0.18, 0.07, 0.05 × 2.", "The electrons with a U may settle in several states, and this is the lowest that a search found in this cell.", "Any gap is under 0.05 eV, as the valence and conduction bands touch or nearly do. They are at most 0.02 eV apart. r²SCAN puts the filled 5f levels of plutonium too high and the empty ones too low, which can close a gap, and then makes its magnetic order unreliable.", "The crystal comes out as a metal with its U, which suits insulators: a U favours moments, and an order of charges or orbitals that would open a gap can be missed."]}, "run_times": {"relaxation_and_ground_state": ["The learned potential PET-OMat, first guess at the structure, which DFT may not use (8 atoms): 6 s on 4 vCPUs (AMD EPYC).", "r²SCAN+U+rVV10 single point, 11 runs (8 atoms, spin-polarised): from 31 s (3×3×3 k-mesh, light settings) to 4.8 min (96 k-points, light settings) on 4 vCPUs (Intel Xeon), summing to 18 min.", "r²SCAN+U+rVV10 single point, 11 runs (spin-polarised, light settings): from 21 s (8 atoms, 128 k-points) to 7.0 min (16 atoms, 48 k-points) on 16 vCPUs (Intel Xeon), summing to 14 min.", "r²SCAN+U+rVV10 search for the lowest filling of the orbitals, 2 runs (8 atoms, spin-polarised, light settings): 38 s (18 k-points) and 2.9 min (12 k-points) on 4 vCPUs (Intel Xeon).", "r²SCAN+U+rVV10 relaxation, 4 runs (spin-polarised): from 90 s (8 atoms, 192 k-points, 2 steps) to 13 min (8 atoms, 192 k-points, 17 steps) on 16 vCPUs, summing to 21 min.", "r²SCAN+U+rVV10 single point with band energies, 2 runs (8 atoms, 8×8×8 k-mesh, spin-polarised): 4.0 min (bands at 71 k-points) and 5.7 min (bands at 308 k-points) on 16 vCPUs (Intel Xeon).", "r²SCAN+U+rVV10 single point with density of states (8 atoms, 96 k-points, 768-point k-mesh for the density of states, spin-polarised): 64 s on 16 vCPUs (AMD EPYC).", "r²SCAN+U+rVV10+SOC single point with density of states (8 atoms, 96 k-points, 768-point k-mesh for the density of states): 14 min on 16 vCPUs (Intel Xeon).", "Together these used 17 vCPU-hours."]}}